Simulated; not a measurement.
{"formula": "P", "space_group": "Cmce", "property": "point defect", "of": {"defect": "Ge on P's site"}, "method": {"name": "r²SCAN+rVV10 supercell at one k-point, searched from several starting structures in PBEsol, corrected for its size, and set against HSE06's band edges, with the energies of the states that are stable or nearly so from a larger supercell of 96 atoms", "program": "VASP 6.6.1, with our DFT code for the band edges and the permittivity, and pydefect 0.10.1 for the correction", "known_error": "Twenty-four acceptors' levels were 0.26 eV from measured ones on average, and mostly too deep; formation energies were 0.5 eV off for Schottky and Frenkel pairs, nearly all in halides, and a like calculation of neutral oxygen vacancies was 0.8 eV off; those tests had no larger supercell and no host whose gap r²SCAN closes."}, "notes": ["Charges from +1 to −1 were calculated, in a supercell of 48 atoms whose images lie 9.9 Å apart. There, at one mean-value k-point, away from Γ, VASP relaxed six defect structures with PBEsol, and then, with r²SCAN+rVV10, the best at each charge that the defect held. A relaxation stops, often at its first step in the second functional, once it is predicted to gain under 4 meV more in the first or 8 meV in the second, and that gain is counted. One that runs out of steps may have up to 50 meV left. The size correction (after Kumagai and Oba) uses a static permittivity of 7.0 to 13.4 by axis, from our DFT code's perturbation theory with r²SCAN. That functional gives this crystal next to no gap, so the permittivity is a rough one, from a coarse k-mesh that avoids the points of high symmetry, and with the response to a field in HSE06."], "caution": "Some of these results are doubtful; see the notes after them.", "values": {"host_band_gap_eV": 0.4, "stable_charges": [0, -1], "transition_levels": [{"charges": "0/-1", "above_valence_band_eV": 0.02, "below_conduction_band_eV": 0.38, "kind": "shallow acceptor"}], "formation_energy_with_fermi_level_at_valence_band_top_eV": {"0": 0.64, "-1": 0.66}, "formation_energy_with_fermi_level_in_mid_gap_eV": 0.46, "growth_for_these_energies": {"favours_the_defect": "most", "chemical_potentials_from_elements_at_0_K_eV": {"Ge": -0.04, "P": 0.0}, "in_equilibrium_with": ["solid GeP from the Materials Project"]}}, "structure": {"cell": {"a": 3.302, "b": 10.695, "c": 4.467}, "sites": [["P", "8f", 0, 0.0991, 0.0851]], "relaxed_in": "r²SCAN+rVV10", "starting_structure": "a measured one from the Crystallography Open Database"}, "ground_state": {"method": "r²SCAN+rVV10", "program": "our DFT code", "energy_above_hull_meV_per_atom": 0, "magnetic_order": "none"}, "notes_on_the_results": {"notes": ["Aligned by the mean electrostatic potential, HSE06's valence-band top lies 0.24 eV below r²SCAN+rVV10's, and its conduction-band bottom 0.16 eV above r²SCAN+rVV10's, whose gap is 0.01 eV with the supercell's settings. Since its bands meet or nearly do, r²SCAN+rVV10's edges needn't be the same states as HSE06's, so whatever rests on them is rough. Unless it is said below, a deep level stays put while those edges move, so its depth changes by that edge's shift.", "With r²SCAN+rVV10, VASP also relaxed the states that are stable or nearly so in a larger supercell, of 96 atoms whose images lie 13.3 Å apart, and corrected them likewise. That changed their energies by +0.02 eV at −1. The results include those changes, while the structures and any other state's energy are the first cell's. Counting from the valence-band top, the first cell alone gave (0/−1) shallow, about 0.023 eV from the valence-band top by a hydrogen-like model.", "The level (0/−1) is shallow: no deeper state of its hole was found by a search that began in PBEsol, and a hydrogen-like model with a calculated band mass of 0.17 free-electron masses binds it by roughly 0.023 eV.", "At a charge of −1, it has 3 P at 2.39 to 2.44 Å, where P had 3 P at 2.21 to 2.25 Å, and lies 0.3 Å off the site.", "With so narrow a gap in r²SCAN the bands are far from parabolic, so the band mass is rough, and so is a shallow level's depth. Only the nearest neighbours are listed, so longer bonds may be left out.", "The remaining notes are on the crystal's structure and ground state.", "The ground state's bands, in r²SCAN+rVV10, touch or overlap only slightly, and that functional can close a real gap."]}, "run_times": {"this_property": ["Our DFT code, r²SCAN single point, 2 runs (4 atoms): 2 s (144 k-points) and 6 s (2,646 k-points) on 4 vCPUs (AMD EPYC).", "Our DFT code, r²SCAN single point with band energies, 3 runs (4 atoms): from 3 s (576 k-points, bands at 4 k-points) to 6 s (576 k-points, bands at 429 k-points) on 4 vCPUs (AMD EPYC), summing to 12 s.", "Our DFT code, r²SCAN single point with band energies (4 atoms, 576 k-points, bands at 1,475 k-points): 5 s on 16 vCPUs (AMD EPYC).", "Our DFT code, HSE06 single point with band energies, 2 runs (4 atoms, 300 k-points): 18 s (bands at 2 k-points) and 21 s (bands at 4 k-points) on 16 vCPUs (AMD EPYC).", "Our DFT code, r²SCAN DFPT permittivity and Born charges with their ground state, stopped by an error (4 atoms, 135 k-points): 3 s on 16 vCPUs (AMD EPYC).", "Our DFT code, HSE06 DFPT permittivity and Born charges with their ground state (4 atoms, 135 k-points): 2.9 min on 16 vCPUs (AMD EPYC).", "Our DFT code, r²SCAN DFPT Γ-point phonons with their ground state (4 atoms, 135 k-points): 45 s on 4 vCPUs (AMD EPYC).", "pydefect, finite-size charge corrections, 6 runs: 2 s each on 4 vCPUs (AMD EPYC), summing to 12 s.", "Its runs, timed or not, include those on the perfect crystal, and any on an element, but not those behind its hull of competing phases."]}}